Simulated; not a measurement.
{"formula": "Pd6Ge2P", "space_group": "P-62m", "property": "Bader charges", "method": {"name": "r²SCAN, with Bader's analysis of the density", "program": "our DFT code", "known_error": "In our tests on over 100 crystals, our DFT code's and VASP's mean charges of an element differed by 0.01 e in the median, and by about 0.3 e at most, in perchlorates, where our DFT code's match a calculation with all the electrons."}, "notes": ["A Bader charge is not an oxidation state: in a salt it's usually smaller, and in an alloy it also counts how the atoms share the space.", "Our own script averages the atoms' charges, and gives any maximum of the density on a bond between two like atoms of a non-metal or metalloid to those atoms.", "Electrons between the atoms, as in an electride, count as an atom's unless the density has a maximum there."], "values": {"mean_charges_e": {"Pd": -0.13, "Ge": 0.41, "P": -0.06}, "mean_basin_volumes_Å3": {"Pd": 15.5, "Ge": 13.3, "P": 12.5}}, "structure": {"cell": {"a": 6.633, "c": 3.468}, "sites": [["Pd", "3f", 0.2579, 0, 0], ["Pd", "3g", 0.6067, 0, 0.5], ["Ge", "2c", "1/3", "2/3", 0], ["P", "1b", 0, 0, 0.5]], "relaxed_in": "r²SCAN", "starting_structure": "a calculated one from the Alexandria database"}, "ground_state": {"method": "r²SCAN", "program": "our DFT code", "energy_above_hull_meV_per_atom": 0, "magnetic_order": "none"}, "run_times": {"this_property": ["Our DFT code, r²SCAN single point with Bader charges (9 atoms, 896 k-points): 42 s on 4 vCPUs (AMD EPYC)."]}}